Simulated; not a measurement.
{"material": "amorphous SiO₂/largely crystalline HfO₂ with an oxide layer of 75% Li and 25% Sc", "family": "dipole layers between amorphous silica and largely crystalline hafnia", "design": {"dopant": "Li", "codopant": "Sc", "share": 25}, "added_cations_1e14_per_cm2": {"Li": 5.44, "Sc": 1.81}, "method": "Learned potentials made this structure. NEP89 quenched the two films, and PET-MAD relaxed them, and then, with every mass set to 25 u, melted the middle of the stack at 5000 K, held it at 3200 K for 4.5 ps, cooled it to 1400 K in 9 ps and then to 100 K, and relaxed it. r²SCAN at 500 eV (PAW, Γ point, dipole correction) then relaxed it for up to 12 steps, towards 0.12 eV/Å. Atoms tagged 0 stayed where the potentials put them, and those tagged 2 moved as one body. The undoped stacks' and crystalline oxides' values were calculated beforehand in the DFT code, with the same PAW files. A threshold shift is the vacuum step of a blank, which is the same stack with a layer of HfO₂, less this stack's.", "check_against_measurements": "This method missed its check: for six elements, differences between mean shifts were 0.32 V off, where 0.25 was allowed and predicting no change gives 0.44. That supports a large change's direction, and not its size. The other quantities are unchecked. No measured shift was compared for Li. Measured with Sc alone, in other stacks: −0.05 V for a whole film of its oxide, with fixed charge taken out (Adachi et al., ECS Transactions 11(4), 157, 2007).", "limits": "There is no silicon channel, gate metal or fixed charge, and the layer was put at the interface by hand. The potentials have no explicit long-range electrostatics. PET-MAD's energies favour large dipoles more than r²SCAN's do, so it probably exaggerates differences between layers. The slab's free faces can set its gap. The melt's height is fixed by an assumed volume for each oxide, which the added thickness mostly repeats.", "note": "This is one small glass. Its step scatters from glass to glass by 0.6 to 1.2 V, depending on the layer, so only the mean of many is a prediction. A state's shares are as the DFT code divides it among the atoms, and another division would give other shares.", "zero_of_the_shifts": "The blank only adds HfO₂ to HfO₂, which should shift nothing, yet its vacuum step lies 0.26 ± 0.05 V from that of the stack with no layer, for an unknown cause. So the zero of these shifts is unsure by about that much, and those from the blank were mostly more negative than the measured ones.", "threshold_shift_of_all_cells_V": {"mean": -0.676, "standard_error": 0.066, "cells": 127, "mean_from_the_stack_with_no_layer": -0.414}, "r2SCAN": {"vacuum_step_hafnia_less_silica_eV": 0.22, "slab_gap_eV": 4.417, "highest_filled_state_shares": {"Si": 0.0, "O": 0.95, "Hf": 0.04, "Li": 0.01, "Sc": 0.0}, "lowest_empty_state_shares": {"Si": 0.0, "O": 0.39, "Hf": 0.56, "Li": 0.0, "Sc": 0.04}, "threshold_shift_V": -0.616, "largest_force_left_eV_per_angstrom": 0.093, "dopants": {"Li": {"effective_coordination_number": 3.04, "oxygen_bond_angstrom": 1.987, "share_of_its_oxygens_on_Si": 0.78, "share_of_its_oxygens_on_Hf": 0.33}, "Sc": {"effective_coordination_number": 5.51, "oxygen_bond_angstrom": 2.085, "share_of_its_oxygens_on_Si": 0.33, "share_of_its_oxygens_on_Hf": 0.92}}, "Si_O_Si_bridges": 42, "oxygens_on_one_Si": 13, "O_O_bonds": 0}, "structure_from_the_learned_potentials": {"cell_angstrom": [10.5, 10.5, 29.0], "elements": "Si O O Si Si Si Si O O Si Si O Si O O O O O O Si O O Si O O O O Si O Si O Si O O O O O O Si O O O Si O Si O Si Si O Si O Si Si O O Si O O O O O O O Si O Si O O O O O O O O O O Hf O O O O O O Hf Hf O Hf Hf Hf Hf O Hf O O Hf Hf Hf O O O O O O Hf Hf O O O O O O O Hf O O Hf O O O O O Hf O Hf O O O O O O O Hf O Hf O Hf Hf O O O Hf O Hf Hf Li O O O O Li Li O Sc O Li Li Sc Li", "tags": "11100111110010101000110110011010100010101011100001110010100110110111010111121121121111111211121121112122112111212211122121112212122112112111221111111111111111", "positions_angstrom": [[0.224, 10.486, 11.356], [2.318, 3.819, 13.579], [4.552, 2.606, 14.008], [3.596, 3.694, 6.762], [5.059, 10.08, 8.582], [5.265, 6.666, 13.393], [9.242, 4.05, 14.808], [9.907, 9.172, 11.902], [10.39, 1.214, 12.354], [1.165, 4.892, 13.235], [6.963, 6.134, 8.349], [6.933, 4.547, 8.64], [8.372, 9.365, 12.442], [4.485, 0.013, 5.372], [1.791, 6.368, 13.257], [4.47, 0.942, 7.886], [1.866, 10.38, 11.154], [0.477, 1.61, 8.029], [4.698, 9.013, 7.434], [1.615, 8.083, 7.221], [8.013, 5.102, 14.841], [10.343, 5.984, 9.464], [4.222, 6.594, 6.715], [8.933, 3.923, 10.351], [6.5, 3.034, 10.835], [10.227, 4.294, 7.371], [6.672, 10.283, 8.748], [3.976, 1.088, 13.71], [3.678, 4.392, 15.914], [5.058, 1.201, 6.369], [9.773, 0.648, 14.85], [3.952, 9.093, 5.97], [10.089, 0.142, 9.867], [4.401, 7.62, 5.434], [2.312, 8.982, 6.012], [0.42, 6.954, 7.148], [8.038, 8.756, 13.88], [8.428, 6.353, 7.647], [3.055, 3.638, 9.667], [5.656, 6.439, 7.457], [3.501, 4.668, 10.781], [4.059, 3.789, 8.31], [3.29, 0.589, 10.817], [3.144, 2.037, 10.157], [7.492, 3.376, 9.645], [4.502, 2.638, 5.918], [7.608, 0.792, 7.85], [0.862, 3.185, 7.846], [8.03, 2.126, 8.721], [7.361, 6.997, 11.277], [2.434, 0.937, 14.0], [9.762, 5.263, 10.77], [9.959, 5.845, 7.888], [2.048, 3.235, 6.746], [7.287, 8.615, 11.465], [10.395, 0.1, 8.283], [6.818, 6.882, 9.766], [1.39, 3.783, 9.273], [3.802, 5.15, 6.114], [4.243, 9.973, 9.993], [0.35, 8.928, 14.349], [8.996, 0.065, 7.42], [7.897, 0.85, 17.02], [3.755, 4.023, 14.359], [0.916, 9.347, 8.022], [8.944, 1.376, 13.621], [4.382, 7.675, 12.555], [6.478, 6.196, 12.359], [6.688, 1.162, 6.534], [0.373, 4.657, 11.82], [2.917, 7.122, 7.63], [8.841, 6.374, 11.491], [3.303, 10.44, 19.393], [9.336, 3.264, 16.22], [4.947, 0.138, 14.591], [6.77, 0.285, 23.628], [8.053, 3.776, 17.776], [0.021, 9.645, 16.884], [8.7, 6.062, 21.988], [0.212, 5.656, 18.775], [9.24, 3.033, 13.512], [9.964, 4.021, 21.247], [5.977, 5.749, 17.379], [7.407, 6.515, 16.078], [10.054, 7.276, 17.871], [4.33, 1.984, 16.87], [1.434, 10.381, 15.332], [5.148, 6.776, 18.994], [0.213, 2.421, 20.263], [5.298, 5.862, 22.498], [9.093, 7.537, 19.803], [5.647, 2.362, 20.699], [2.824, 10.146, 16.912], [3.61, 9.453, 22.456], [7.189, 9.729, 18.345], [10.371, 5.971, 20.711], [7.636, 7.64, 21.282], [4.068, 2.518, 19.362], [1.696, 3.295, 18.886], [0.131, 4.94, 14.509], [6.682, 4.863, 23.472], [5.742, 10.107, 16.984], [0.402, 7.563, 21.752], [5.53, 9.904, 22.438], [2.617, 8.68, 18.335], [6.455, 8.331, 19.569], [7.444, 2.728, 21.538], [6.156, 6.136, 20.7], [9.66, 7.168, 15.798], [3.516, 7.709, 19.999], [2.022, 2.525, 21.373], [4.284, 7.872, 17.505], [2.774, 0.597, 21.201], [6.096, 7.932, 22.608], [1.531, 7.139, 17.017], [6.207, 1.332, 15.898], [3.832, 5.156, 18.813], [6.415, 0.317, 20.821], [4.656, 4.149, 21.475], [9.013, 10.196, 19.015], [3.544, 6.593, 23.0], [2.925, 4.108, 20.379], [2.702, 8.591, 15.008], [9.916, 1.018, 17.5], [8.579, 9.319, 21.899], [9.923, 0.853, 21.343], [0.835, 8.382, 19.158], [8.935, 2.449, 23.578], [6.45, 3.397, 19.02], [1.871, 5.688, 20.966], [4.49, 1.339, 22.024], [1.16, 7.28, 14.987], [6.55, 3.286, 16.465], [8.212, 0.978, 22.459], [4.278, 0.69, 12.14], [10.204, 9.391, 20.591], [8.336, 4.104, 22.673], [9.31, 2.583, 18.798], [0.893, 0.802, 19.132], [8.482, 5.704, 17.629], [2.494, 7.72, 21.756], [1.489, 9.652, 21.504], [2.686, 1.463, 18.024], [4.884, 3.823, 17.568], [1.78, 5.152, 17.834], [1.188, 1.574, 16.599], [8.081, 0.47, 12.394], [4.567, 5.18, 13.543], [5.754, 7.237, 14.868], [5.255, 4.353, 11.48], [5.111, 9.134, 11.727], [7.414, 1.572, 14.356], [9.122, 9.187, 15.44], [7.882, 8.34, 17.048], [10.096, 2.859, 11.637], [6.599, 1.78, 12.237], [4.526, 8.912, 15.767], [3.155, 6.365, 11.765]]}, "structure_after_r2SCAN": {"cell_angstrom": [10.5, 10.5, 29.0], "elements": "Si O O Si Si Si Si O O Si Si O Si O O O O O O Si O O Si O O O O Si O Si O Si O O O O O O Si O O O Si O Si O Si Si O Si O Si Si O O Si O O O O O O O Si O Si O O O O O O O O O O Hf O O O O O O Hf Hf O Hf Hf Hf Hf O Hf O O Hf Hf Hf O O O O O O Hf Hf O O O O O O O Hf O O Hf O O O O O Hf O Hf O O O O O O O Hf O Hf O Hf Hf O O O Hf O Hf Hf Li O O O O Li Li O Sc O Li Li Sc Li", "tags": "11100111110010101000110110011010100010101011100001110010100110110111010111121121121111111211121121112122112111212211122121112212122112112111221111111111111111", "positions_angstrom": [[0.211, 10.495, 11.346], [2.302, 3.822, 13.549], [4.531, 2.61, 13.962], [3.596, 3.694, 6.762], [5.059, 10.08, 8.582], [5.251, 6.666, 13.365], [9.204, 4.056, 14.768], [9.894, 9.177, 11.875], [10.381, 1.223, 12.336], [1.149, 4.892, 13.217], [6.963, 6.134, 8.349], [6.933, 4.547, 8.64], [8.358, 9.386, 12.408], [4.485, 0.013, 5.372], [1.775, 6.365, 13.228], [4.47, 0.942, 7.886], [1.85, 10.376, 11.124], [0.477, 1.61, 8.029], [4.698, 9.013, 7.434], [1.615, 8.083, 7.221], [7.981, 5.112, 14.796], [10.344, 5.983, 9.459], [4.222, 6.594, 6.715], [8.912, 3.935, 10.345], [6.481, 3.026, 10.824], [10.227, 4.294, 7.371], [6.672, 10.283, 8.748], [3.95, 1.091, 13.686], [3.668, 4.397, 15.871], [5.058, 1.201, 6.369], [9.735, 0.64, 14.818], [3.952, 9.093, 5.97], [10.072, 0.145, 9.856], [4.401, 7.62, 5.434], [2.312, 8.982, 6.012], [0.42, 6.954, 7.148], [8.001, 8.773, 13.835], [8.428, 6.353, 7.647], [3.052, 3.632, 9.664], [5.656, 6.439, 7.457], [3.497, 4.662, 10.775], [4.059, 3.789, 8.31], [3.271, 0.586, 10.801], [3.135, 2.03, 10.134], [7.481, 3.374, 9.644], [4.502, 2.638, 5.918], [7.608, 0.792, 7.85], [0.862, 3.185, 7.846], [8.03, 2.126, 8.721], [7.354, 7.017, 11.264], [2.407, 0.942, 13.965], [9.744, 5.271, 10.765], [9.959, 5.845, 7.888], [2.048, 3.235, 6.746], [7.28, 8.636, 11.422], [10.395, 0.1, 8.283], [6.807, 6.888, 9.754], [1.39, 3.783, 9.273], [3.802, 5.15, 6.114], [4.226, 9.968, 9.977], [0.32, 8.924, 14.32], [8.996, 0.065, 7.42], [7.867, 0.876, 17.009], [3.741, 4.028, 14.319], [0.916, 9.347, 8.022], [8.906, 1.379, 13.606], [4.373, 7.674, 12.516], [6.477, 6.212, 12.342], [6.688, 1.162, 6.534], [0.351, 4.658, 11.804], [2.917, 7.122, 7.63], [8.835, 6.397, 11.471], [3.28, 10.426, 19.349], [9.304, 3.259, 16.166], [4.916, 0.14, 14.56], [6.748, 0.27, 23.587], [8.043, 3.759, 17.741], [-0.011, 9.641, 16.832], [8.678, 6.046, 21.947], [0.197, 5.647, 18.737], [9.188, 3.036, 13.472], [9.942, 4.005, 21.206], [5.958, 5.753, 17.348], [7.386, 6.521, 16.056], [10.031, 7.264, 17.843], [4.312, 1.987, 16.826], [1.409, 10.372, 15.297], [5.124, 6.778, 18.958], [0.195, 2.409, 20.237], [5.276, 5.846, 22.456], [9.073, 7.51, 19.764], [5.619, 2.364, 20.664], [2.798, 10.135, 16.874], [3.589, 9.437, 22.415], [7.157, 9.741, 18.318], [10.35, 5.953, 20.68], [7.615, 7.624, 21.241], [4.052, 2.5, 19.319], [1.683, 3.286, 18.847], [0.103, 4.929, 14.474], [6.661, 4.847, 23.43], [5.728, 10.102, 16.94], [0.381, 7.547, 21.711], [5.508, 9.888, 22.396], [2.597, 8.671, 18.299], [6.444, 8.318, 19.518], [7.422, 2.712, 21.497], [6.123, 6.123, 20.65], [9.633, 7.16, 15.763], [3.493, 7.701, 19.959], [2.0, 2.509, 21.332], [4.26, 7.873, 17.463], [2.753, 0.581, 21.159], [6.074, 7.916, 22.567], [1.512, 7.146, 16.974], [6.182, 1.338, 15.876], [3.826, 5.146, 18.791], [6.394, 0.302, 20.779], [4.634, 4.133, 21.433], [8.995, 10.171, 18.972], [3.522, 6.577, 22.959], [2.904, 4.095, 20.345], [2.675, 8.586, 14.969], [9.898, 1.002, 17.48], [8.557, 9.303, 21.858], [9.901, 0.838, 21.302], [0.811, 8.386, 19.113], [8.913, 2.433, 23.536], [6.44, 3.379, 18.977], [1.849, 5.672, 20.924], [4.469, 1.323, 21.983], [1.13, 7.281, 14.961], [6.532, 3.29, 16.43], [8.19, 0.962, 22.417], [4.258, 0.689, 12.116], [10.183, 9.376, 20.565], [8.315, 4.089, 22.632], [9.307, 2.582, 18.758], [0.88, 0.804, 19.088], [8.457, 5.685, 17.589], [2.472, 7.705, 21.714], [1.467, 9.636, 21.463], [2.669, 1.458, 17.984], [4.872, 3.828, 17.533], [1.746, 5.129, 17.798], [1.161, 1.556, 16.565], [8.069, 0.489, 12.352], [4.558, 5.176, 13.496], [5.724, 7.232, 14.836], [5.244, 4.349, 11.485], [5.108, 9.161, 11.751], [7.373, 1.573, 14.315], [9.088, 9.178, 15.411], [7.857, 8.343, 17.012], [10.038, 2.876, 11.661], [6.585, 1.804, 12.257], [4.497, 8.907, 15.737], [3.135, 6.373, 11.742]]}, "run_times": ["melt and quench of 2 cells with the learned potential PET-MAD, 64 runs (158 atoms): 2,094 to 6,253 s each on 4 vCPUs (AMD EPYC, Intel Xeon).", "r²SCAN relaxation, 127 runs (158 atoms): 86 to 1,004 s each on 16 vCPUs (AMD EPYC, Intel Xeon).", "HSE06 single point, 4 runs (158 atoms): 359 to 595 s each on 16 vCPUs (AMD EPYC, Intel Xeon)."]}